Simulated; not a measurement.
{"formula": "Y2P", "space_group": "P-3m1", "property": "relaxed structure and formation energy", "method": {"name": "r²SCAN+rVV10", "program": "dft", "known_error": "On layered crystals in our tests, it missed measured formation enthalpies by 0.08 eV per atom and volumes by 1.9% on average. Its competing phases and elements may have used any of our builds. Put on one zero, their energies agreed within 0.13 meV per atom in nine of ten, but about one magnetic run in fifty ended in another state."}, "notes": ["A learned potential took the relaxation's first steps, and DFT finished it. No distortion of lower symmetry was looked for, except any that an order of spins or orbitals brings, so the crystal may be unstable against one.", "The hull is built from a list of measured and predicted phases of these elements, in the same method. Most of those were relaxed by a learned potential and then loosely by DFT, which in a few left the potential's cell as it was.", "In our tests the cohesive energies of 22 transition metals missed by 0.4 eV per atom on average, and a compound carries its elements' errors in proportion.", "The states at the Fermi level are averaged over about 0.1 eV."], "caution": "Some of these results are doubtful; see the notes after them.", "structure": {"cell": {"a": 3.907, "c": 6.315}, "sites": [["Y", "2d", "1/3", "2/3", 0.2508], ["P", "1a", 0, 0, 0]], "relaxed_in": "r²SCAN+rVV10", "before_relaxation": {"source": "a calculated one from the Alexandria database", "space_group": "P-3m1", "cell": {"a": 3.915, "c": 6.366}, "sites": [["Y", "2d", "1/3", "2/3", 0.2475], ["P", "1a", 0, 0, 0]]}}, "values": {"formation_energy_eV_per_atom": -1.194, "energy_above_hull_meV_per_atom": 66, "cohesive_energy_eV_per_atom": 5.27, "band_gap_eV": 0.0, "states_at_fermi_level_per_eV_per_atom": 0.63, "unenhanced_sommerfeld_coefficient_mJ_per_K2_per_mol_of_atoms": 1.47, "density_g_per_cm3": 4.15, "volume_Å3_per_atom": 27.83, "magnetic_order": "antiferromagnetic", "kind_of_order_is_decided_in_this_method": true, "net_moment_μB_per_formula_unit": 0.0, "dimensions_of_bonding": 2, "is_polar": false, "nearest_neighbours_Å": {"Y–P": 2.76}, "neighbours": {"Y": "3 P at 2.76 Å [YP₃, with angles of 90°]", "P": "6 Y at 2.76 Å [PY₆ octahedron]"}, "shortest_distances_of_other_pairs_Å": {"Y–Y": 3.87}, "lowest_mixture_of_other_formulas": [{"formula": "Y6P5", "space_group": "C2/m", "share_of_atoms": 0.733, "formation_energy_eV_per_atom": -1.718, "structure_is_from": "Alexandria"}, {"formula": "Y", "share_of_atoms": 0.267}], "energy_above_that_mixture_meV_per_atom": 66}, "notes_on_the_results": {"notes": ["Through its 3 P, Y shares edges with 3 Y, and corners with 9 Y (Y–P–Y 90 to 180°).", "The strongest bonds, judged by their lengths, form layers, and the shortest contact between those is Y–Y at 3.87 Å.", "The formation energy is relative to hcp Y (ferromagnetic in r²SCAN+rVV10, unlike the real metal; the moments lower that metal by about 40 meV per Y atom) and black P (measured enthalpies usually start from red P or else from white P, which lies higher).", "Another structure of this formula, one from Alexandria in space group R-3m, lies 1 meV per atom above the crystal, which counts as a tie, and its volume is about 2% smaller.", "Only some starts reach its moments, and DFT often gives such a metal moments that the real one lacks, so this one's may not be real."]}, "run_times": {"relaxation_and_ground_state": ["The learned potential PET-MAD, first guess at the structure, which DFT may not use (3 atoms): 9 s on 4 vCPUs (AMD EPYC).", "r²SCAN+rVV10 single point, 8 runs: from 5 s (3 atoms, 450 k-points, spin-polarised, light settings) to 10 s (6 atoms, 225 k-points, spin-polarised, light settings) on 4 vCPUs (Intel Xeon), summing to 62 s.", "r²SCAN+rVV10 single point, 2 runs (6 atoms, 288 k-points, spin-polarised, light settings): 8 to 16 s each on 16 vCPUs (Intel Xeon).", "r²SCAN+rVV10 relaxation, 2 runs (3 atoms): 12 s (576 k-points, 5 steps) and 27 s (450 k-points, spin-polarised, 7 steps) on 4 vCPUs (Intel Xeon).", "r²SCAN+rVV10 relaxation, 4 runs (3 atoms): from 11 s (3,087 k-points, 5 steps) to 30 s (3,087 k-points, spin-polarised, 4 steps) on 16 vCPUs (Intel Xeon), summing to 69 s.", "r²SCAN+rVV10 single point with band energies (3 atoms, 3,087 k-points, bands at 323 k-points, spin-polarised): 24 s on 16 vCPUs (Intel Xeon).", "Together these used 39 vCPU-minutes."]}}